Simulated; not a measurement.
{"formula": "La2InGe2", "space_group": "Pbam", "property": "relaxed structure and formation energy", "method": {"name": "r²SCAN", "program": "dft", "known_error": "On alloys and other crystals with few anions or none in our tests, it missed measured formation enthalpies by 0.05 eV per atom and volumes by 1.5% on average. Its competing phases and elements may have used any of our builds. Put on one zero, their energies agreed within 0.13 meV per atom in nine of ten, but about one magnetic run in fifty ended in another state."}, "notes": ["A learned potential took the relaxation's first steps, and DFT finished it. No distortion of lower symmetry was looked for, except any that an order of spins or orbitals brings, so the crystal may be unstable against one.", "The hull is built from a list of measured and predicted phases of these elements, in the same method. Most of those were relaxed by a learned potential and then loosely by DFT, which in a few left the potential's cell as it was.", "The states at the Fermi level are averaged over about 0.1 eV.", "A label such as La1 counts that element's sites, in the structure's order.", "The formation energy is relative to double hcp La, tetragonal In and diamond Ge."], "structure": {"cell": {"a": 7.836, "b": 15.266, "c": 4.45}, "sites": [["La", "4g", 0.113, 0.2171, 0], ["La", "4g", 0.2502, 0.4644, 0], ["In", "4h", 0.06, 0.6225, 0.5], ["Ge", "4h", 0.0617, 0.0764, 0.5], ["Ge", "4h", 0.1788, 0.8125, 0.5]], "relaxed_in": "r²SCAN", "before_relaxation": {"source": "a guess, made by putting other elements into another crystal's structure, and relaxing or resizing it with learned potentials", "space_group": "Pbam", "cell": {"a": 7.78, "b": 15.211, "c": 4.454}, "sites": [["La", "4g", 0.1148, 0.2182, 0], ["La", "4g", 0.2458, 0.4646, 0], ["In", "4h", 0.0609, 0.6226, 0.5], ["Ge", "4h", 0.0649, 0.0762, 0.5], ["Ge", "4h", 0.1768, 0.813, 0.5]]}}, "values": {"formation_energy_eV_per_atom": -0.854, "energy_above_hull_meV_per_atom": 14, "cohesive_energy_eV_per_atom": 4.46, "band_gap_eV": 0.0, "states_at_fermi_level_per_eV_per_atom": 0.38, "unenhanced_sommerfeld_coefficient_mJ_per_K2_per_mol_of_atoms": 0.88, "density_g_per_cm3": 6.71, "volume_Å3_per_atom": 26.61, "magnetic_order": "none", "dimensions_of_bonding": 3, "is_polar": false, "nearest_neighbours_Å": {"Ge–Ge": 2.53, "In–Ge": 3.05, "La–Ge": 3.12}, "neighbours": {"La1": "6 Ge (4 at 3.12 and 2 at 3.22 Å), 4 In (2 at 3.58 and 2 at 3.69 Å) and 5 La at 3.92 to 4.04 Å", "La2": "6 Ge (2 at 3.17, 2 at 3.26 and 2 at 3.36 Å), 4 In (2 at 3.55 and 2 at 3.61 Å) and 5 La at 3.92 to 4.07 Å", "In": "3 Ge (2 at 3.05 and 1 at 3.15 Å) and 8 La at 3.55 to 3.69 Å", "Ge1": "2 Ge at 2.53 Å (109° apart), 1 In at 3.05 Å and 6 La (2 at 3.12, 2 at 3.17 and 2 at 3.36 Å)", "Ge2": "1 Ge at 2.53 Å, 2 In at 3.05 and 3.15 Å and 6 La (2 at 3.12, 2 at 3.22 and 2 at 3.26 Å)"}, "shortest_distances_of_other_pairs_Å": {"In–In": 3.86}, "lowest_mixture_of_other_formulas": [{"formula": "LaGe", "space_group": "Cmcm", "share_of_atoms": 0.467, "formation_energy_eV_per_atom": -0.942, "structure_is_from": "the Materials Project"}, {"formula": "La3Ge5", "space_group": "Fdd2", "share_of_atoms": 0.267, "formation_energy_eV_per_atom": -0.855, "structure_is_from": "the Materials Project"}, {"formula": "LaIn3", "space_group": "P6_3/mmc", "share_of_atoms": 0.267, "formation_energy_eV_per_atom": -0.598, "structure_is_by_analogy": true}], "energy_above_that_mixture_meV_per_atom": -27}, "notes_on_the_results": {"notes": ["The crystal lies 14 meV per atom above another structure of this formula, one from the Materials Project in space group P4/mbm. That structure has a formation energy of −0.868 eV per atom and 26.6 Å³ per atom, and is listed with 10 atoms in its primitive cell. On its own mesh of k-points, that structure's gap is zero in r²SCAN. The Materials Project or the COD lists a sample in that space group.", "The relaxed crystal is itself among the listed phases, one built by analogy with a form of La₂InSi₂.", "No lower state came from starting with parallel spins."]}, "run_times": {"relaxation_and_ground_state": ["The learned potential PET-MAD, first guess at the structure, which DFT may not use (20 atoms): 20 s on 4 vCPUs (AMD EPYC).", "r²SCAN single point, 2 runs (20 atoms): 20 s (64 k-points, light settings) and 2.4 min (24 k-points, spin-polarised) on 4 vCPUs (Intel Xeon).", "r²SCAN single point, 3 runs (20 atoms): from 19 s (64 k-points, spin-polarised, light settings) to 35 s (180 k-points) on 16 vCPUs (Intel Xeon), summing to 77 s.", "r²SCAN relaxation (20 atoms, 80 k-points, 5 steps): 31 s on 16 vCPUs (Intel Xeon).", "r²SCAN single point with band energies (20 atoms, 84 k-points, bands at 114 k-points): 77 s on 16 vCPUs (Intel Xeon).", "Together these used 62 vCPU-minutes."]}}